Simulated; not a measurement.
{"formula": "Ac2FeInO6", "space_group": "C2/m", "property": "magnetocrystalline anisotropy and orbital moments", "method": {"name": "r²SCAN with spin–orbit coupling, in the projected form, by second variation", "program": "dft", "known_error": "On insulators with first-row d³ or high-spin d⁵ ions in our tests, it missed the measured anisotropy by up to 0.35 meV per magnetic atom. On eight of those in the DFT code, second variation missed by up to 0.13 meV, which was half of that crystal's measured value, and gave the wrong sign for one with a tiny anisotropy. r²SCAN has no unique form for spins that can tilt. On 60 random magnets with small cells, in the DFT code but with older PAW data and coarser k-meshes, the spin–orbit part in its multicollinear form, which we trust less, differed from the projected form's by a median of 21%, and had the other sign for 6. In the projected form, second variation came within 10% of self-consistent runs for 56 of the 58 of those that had both."}, "notes": ["With so heavy an element, second variation can be a third off a self-consistent result.", "The anisotropy is for 0 K, and includes the dipolar energy. We haven't tested the orbital moments against measurements.", "An element's sites are numbered as they come in the structure.", "The remaining notes are on the crystal's structure and ground state.", "In our tests on oxides, the gap in r²SCAN with a U missed measured ones by 0.5 eV on average, and was about as often too wide as too narrow.", "r²SCAN+U can choose the wrong magnetic order, or give one to a crystal that really has none."], "caution": "Some of these results are doubtful; see the notes after them.", "structure": {"cell": {"a": 9.998, "b": 5.756, "c": 5.834, "beta": 125.22}, "sites": [["Fe", "2a", 0, 0, 0], ["In", "2d", 0, 0.5, 0.5], ["Ac", "4i", 0.2511, 0, 0.7601], ["O", "4i", 0.2422, 0, 0.3251], ["O", "8j", 0.0469, 0.2439, 0.8055]], "relaxed_in": "r²SCAN+U (U = 2.5 eV on Fe)", "starting_structure": "a calculated one from the Alexandria database"}, "values": {"anisotropy_constant_MJ_per_m3": 0.14, "anisotropy_energy_meV_per_magnetic_atom": 0.12, "easy_axis": "[−0.32 −0.22 1]", "hard_axis": "[0.03 1 0.20]", "direction_is_clear_of_the_known_error": false, "orbital_moments_μB": {"spins along [−0.32 −0.22 1]": {"Fe": 0.018}, "spins along [0.69 −0.09 1]": {"Fe": 0.016}}}, "ground_state": {"method": "r²SCAN+U", "program": "dft", "energy_above_hull_meV_per_atom": 31, "magnetic_order": "antiferromagnetic"}, "notes_on_the_results": {"notes": ["In the calculated order, spins are opposed in 2/3 of the Fe–Fe pairs at 5.76 Å and in half at 5.80 Å. The real crystal's pattern can be another.", "Spin–orbit coupling is added to the collinear state by second variation. In r²SCAN the spin moments within atomic spheres are Fe ±3.92, O1 ±0.10, O2 ±0.10 μB. This calculation leaves out the U, so its moments and gap differ from the ground state's. Without spin–orbit coupling, and on a rough k-mesh, the gap is about 1.5 eV.", "The easiest direction comes out as [−0.32 −0.22 1]. Spins along [0.69 −0.09 1] cost 0.122 meV per magnetic atom more, and along [0.03 1 0.20], the hardest, 0.208. The barrier between the first two is K = 0.142 MJ/m³. In our tests on insulators semilocal functionals have missed by as much as this K, so which direction is easiest is in some doubt. The order has less symmetry than the crystal, and this is for the domain whose spins are reversed by the shortest step along [1 −1 0] and kept by that along [110].", "In meV per magnetic atom, the energy along [0.69 −0.09 1] less that along [−0.32 −0.22 1] is made of +0.129 from spin–orbit coupling in second variation and −0.007 from the dipolar fields between the atoms (without a sample's shape). Half the change in each element's spin–orbit energy is Fe +0.068, In −0.003, Ac +0.063, O −0.005. That splits what two elements cause together equally between them, and would add up to the first part if second order were exact.", "Orbital moments are means over a site's atoms, projected on orthogonalised (Löwdin) atomic orbitals, in second variation, and positive where parallel to the atom's spin.", "The dipolar part is summed over the spin density of the run without spin–orbit coupling. It leaves out each atom's field on itself, taking an atom to be all the points that lie nearest to it. With touching spheres as the atoms, it would be −0.009 meV per magnetic atom, in place of −0.007.", "In its projected form, r²SCAN sees the spin density only along the direction that is being tested, so a tilt of the spins away from that direction has no exchange field.", "The finest k-mesh has 256 points, with a smearing of 0.05 eV. The directions are compared by their free energies at that smearing. The PAW data and the cutoff, of 594 eV, are the defaults of the DFT code."]}, "run_times": {"this_property": ["r²SCAN single point (20 atoms, 32 k-points, spin-polarised): 16 s on 4 vCPUs (Intel Xeon).", "NumPy and SciPy, dipolar sum over the spin density: 8 s on 4 vCPUs (Intel Xeon).", "r²SCAN single point with force-theorem magnetic anisotropy, continued from the converged state, 2 runs (20 atoms, 32 k-points, spin-polarised): 1.7 min and 4.6 min (256-point k-mesh for the non-self-consistent bands) on 4 vCPUs (Intel Xeon).", "Together these used 27 vCPU-minutes."]}}